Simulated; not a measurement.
{"formula": "Ag2CdSiTe4", "space_group": "I-42m", "property": "Seebeck coefficient against doping and temperature", "of": {"carriers": "electrons"}, "method": {"name": "Boltzmann equation at a constant relaxation time, on HSE06's bands with spin–orbit coupling, as our own script fitted them to its levels and r²SCAN's", "program": "The DFT code and BoltzTraP2 26.3.1", "known_error": "In our tests on 16 doped crystals with gaps under 1 eV in r²SCAN, it missed 66 measured coefficients by 20 μV/K in the median, and nine in ten by under 70."}, "notes": ["BoltzTraP2 interpolated the bands from 139 k-points that symmetry leaves distinct, and misses further points near the edges by about 1 meV.", "Each mass is that of one parabolic band with as many electrons and the same conductivity or Seebeck coefficient.", "The values without an axis are for grains of all orientations side by side.", "While one sign of carrier conducts, the coefficient depends on how the relaxation time changes with energy, and not on its length. The second set of values has scattering in proportion to the density of states, which in doped crystals missed measurements by more, nearly always falling short, and sometimes had the wrong sign.", "Doping only moves the Fermi level in the static crystal's bands, which is crude at 10²¹ per cm³. Phonon drag and polarons are left out, and whether the crystal can be so doped or so heated isn't calculated.", "The remaining notes are on the crystal's structure and ground state.", "r²SCAN+rVV10 puts Cu's and Ag's filled d levels too high, so such a compound's gap is typically 0.6 to 1.1 eV too narrow, and can close.", "With spin–orbit coupling a gap in r²SCAN+rVV10 is usually too narrow, so it needn't be nearer the real one than the gap without."], "caution": "Some of these results are doubtful; see the notes after them.", "structure": {"cell": {"a": 6.269, "c": 12.613}, "sites": [["Ag", "4d", 0, 0.5, 0.25], ["Cd", "2a", 0, 0, 0], ["Si", "2b", 0, 0, 0.5], ["Te", "8i", 0.2276, 0.2276, 0.3785]], "relaxed_in": "r²SCAN+rVV10", "starting_structure": "a calculated one, made by putting other elements into a structure from the Materials Project or the Crystallography Open Database and relaxing it with the learned potential PET-OMat"}, "values": {"net_doping_per_cm3": [1e+18, 1e+19, 1e+20, 1e+21], "seebeck_coefficient_microvolt_per_K": {"300 K": [-218, -80, -60, null], "600 K": [-335, -177, -109, null], "900 K": [-441, -267, -153, null]}, "seebeck_coefficient_with_scattering_by_density_of_states_microvolt_per_K": {"300 K": [-164, -30, -2, null], "600 K": [-248, -74, 11, null], "900 K": [-316, -131, -5, null]}, "seebeck_coefficient_by_axis_microvolt_per_K": {"a": {"300 K": [-218, -80, -62, null], "600 K": [-337, -180, -113, null], "900 K": [-447, -274, -159, null]}, "c": {"300 K": [-218, -78, -54, null], "600 K": [-330, -169, -98, null], "900 K": [-426, -252, -134, null]}}, "conductivity_over_relaxation_time_1e18_per_ohm_m_s": {"300 K": [0.23, 1.9, 11, null], "600 K": [0.19, 1.7, 11, null], "900 K": [0.15, 1.3, 9.7, null]}, "conductivity_over_relaxation_time_by_axis_1e18_per_ohm_m_s": {"a": {"300 K": [0.24, 2.0, 12, null], "600 K": [0.2, 1.7, 12, null], "900 K": [0.15, 1.4, 11, null]}, "c": {"300 K": [0.21, 1.8, 9.5, null], "600 K": [0.17, 1.5, 8.8, null], "900 K": [0.13, 1.2, 7.7, null]}}, "undoped_seebeck_coefficient_microvolt_per_K": {"600 K": -486, "900 K": -321}, "undoped_seebeck_coefficient_with_scattering_by_density_of_states_microvolt_per_K": {"600 K": -753, "900 K": -504}, "undoped_seebeck_coefficient_by_axis_microvolt_per_K": {"a": {"600 K": -500, "900 K": -339}, "c": {"600 K": -457, "900 K": -279}}, "undoped_conductivity_over_relaxation_time_1e18_per_ohm_m_s": {"600 K": 0.00036, "900 K": 0.014}, "undoped_conductivity_over_relaxation_time_by_axis_1e18_per_ohm_m_s": {"a": {"600 K": 0.00037, "900 K": 0.014}, "c": {"600 K": 0.00034, "900 K": 0.012}}, "undoped_carriers_of_each_sign_per_cm3": {"600 K": 1500000000000000.0, "900 K": 7.2e+16}, "fermi_level_above_the_conduction_band_bottom_eV": {"300 K": [0.01, 0.13, 0.33, null], "600 K": [-0.06, 0.09, 0.3, null], "900 K": [-0.17, 0.02, 0.26, null]}, "conductivity_mass_in_electron_masses": {"300 K": [0.12, 0.15, 0.25, null], "600 K": [0.15, 0.17, 0.26, null], "900 K": [0.19, 0.21, 0.29, null]}, "seebeck_mass_in_electron_masses": {"300 K": [0.11, 0.13, 0.44, null], "600 K": [0.15, 0.18, 0.43, null], "900 K": [0.23, 0.26, 0.45, null]}, "highest_power_factor_over_relaxation_time_1e10_W_per_m_K2_s": {"300 K": 4.1, "600 K": 14, "900 K": 26}, "doping_at_that_power_factor_per_cm3": {"300 K": 1e+20, "600 K": 2e+20, "900 K": 3e+20}, "seebeck_coefficient_at_that_power_factor_microvolt_per_K": {"300 K": -56, "600 K": -88, "900 K": -109}, "with_a_coefficient_of_at_least_100_microvolt_per_K": {"highest_power_factor_over_relaxation_time_1e10_W_per_m_K2_s": {"300 K": 1.3, "600 K": 13}, "doping_at_that_power_factor_per_cm3": {"300 K": 3e+18, "600 K": 1e+20}, "seebeck_coefficient_at_that_power_factor_microvolt_per_K": {"300 K": -132, "600 K": -100}}, "gap_of_these_bands_eV": 0.9}, "ground_state": {"method": "r²SCAN+rVV10", "program": "dft", "energy_above_hull_meV_per_atom": 13, "magnetic_order": "none"}, "notes_on_the_results": {"notes": ["The bands are r²SCAN's, corrected by a fit to HSE06's own levels at 35 k-points. Near the edges the fit misses a point that is left out of it by about 2 meV, on average.", "The bands have a gap of 0.90 eV, against a gap of 0.49 eV in r²SCAN with spin–orbit coupling. HSE06 was made self-consistent on a thin k-mesh, which can widen a narrow gap by about 0.05 eV.", "Within 0.3 eV of their bottom, the conduction bands have minima at Γ (one valley) and at the zone-boundary point k = (0.5, 0.5, 0) (2 valleys, 0.24 eV higher). Here k is in the reciprocal axes of the conventional cell. Valleys with a barrier of under 15 meV between them count as one.", "The undoped values hang on the gap, and the coefficient above all on the assumption that electrons and holes have the same relaxation time. At 600 and 900 K they hold only for a perfect crystal, since a real one's defects can outnumber so few carriers. At 300 K the gap is too wide for the sums to give them.", "A null Seebeck coefficient at one doping is where the Fermi level would lie over 0.5 eV beyond the gap, which wasn't calculated.", "The highest power factor is sought among the dopings of 10¹⁷ to 10²¹ per cm³ that give the coefficient the carriers' own sign, and leave the Fermi level within 0.5 eV of the gap. At 300 and 600 K its coefficient is under 100 μV/K in size, so the carriers' own conduction of heat would leave a poor thermoelectric."]}, "run_times": {"this_property": ["r²SCAN single point, 2 runs (8 atoms): 8 s (36 k-points) and 8 s (147 k-points) on 4 vCPUs (AMD EPYC).", "r²SCAN single point with band energies, 4 runs (8 atoms, 5×5×5 k-mesh): from 7 s (bands at 11 k-points) to 16 s (bands at 61 k-points) on 4 vCPUs, summing to 44 s.", "r²SCAN+SOC single point with band energies, 4 runs (8 atoms, 75 k-points): from 20 s (bands at 20 k-points) to 45 s (bands at 79 k-points) on 16 vCPUs (AMD EPYC), summing to 1.9 min.", "r²SCAN+SOC single point with band energies (8 atoms, 75 k-points, bands at 5 k-points): 32 s on 4 vCPUs (AMD EPYC).", "Gaussian-process model of a hybrid's correction to the bands, 3 runs: 2 s each on 4 vCPUs, summing to 6 s.", "HSE06+SOC single point with band energies, 2 runs (8 atoms, 16 k-points, light settings): 3.5 min (bands at 12 k-points) and 4.5 min (bands at 18 k-points) on 16 vCPUs (AMD EPYC).", "BoltzTraP2, band interpolation and Boltzmann transport (8 atoms, 10 bands, 139 irreducible k-points): 9 s on 4 vCPUs (AMD EPYC).", "BoltzTraP2, band interpolation and search for valleys (8 atoms, 10 bands, 139 irreducible k-points): 8 s on 4 vCPUs (AMD EPYC).", "Together these used 2.8 vCPU-hours."]}}